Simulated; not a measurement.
{"formula": "RbInSnAs2", "space_group": "C2/m", "property": "band gap", "method": {"name": "HSE06, without phonons or spin–orbit coupling, but for the values that name the coupling", "program": "dft", "known_error": "In our tests on 27 semiconductors to which it gave under 1 eV, HSE06 missed the measured gap by 0.2 eV on average."}, "notes": ["HSE06's band edges were sought on its k-mesh, at points where the ground state's bands lie at or near their edges, and where its own levels pointed to a narrower gap. So a place that symmetry doesn't fix is usually taken from those bands, and is only rough.", "The change that spin–orbit coupling makes to the gap is from HSE06 made self-consistent with it.", "Coordinates of k are in the reciprocal axes of the conventional cell."], "values": {"band_gap_eV": 0.45, "gap_type": "indirect", "valence_top_at": "near k = (0.01, 0.17, 0.49)", "conduction_bottom_at": "zone-boundary point k = (1, 0, 0)", "least_direct_gap_eV": 0.62, "least_direct_gap_at": "near k = (0, 0.18, 0.5)", "band_gap_with_spin_orbit_eV": 0.44, "least_direct_gap_with_spin_orbit_eV": 0.61}, "structure": {"cell": {"a": 17.392, "b": 4.292, "c": 9.405, "beta": 121.9}, "sites": [["Rb", "4i", 0.1137, 0, 0.0224], ["In", "4i", 0.4006, 0, 0.3404], ["Sn", "4i", 0.1725, 0, 0.4578], ["As", "4i", 0.2037, 0, 0.7711], ["As", "4i", 0.4517, 0, 0.6851]], "relaxed_in": "r²SCAN+rVV10", "starting_structure": "a calculated one from the Alexandria database"}, "ground_state": {"method": "r²SCAN+rVV10", "program": "dft", "energy_above_hull_meV_per_atom": 47, "band_gap_eV": 0.28, "band_gap_with_spin_orbit_eV": 0.27, "magnetic_order": "none"}, "run_times": {"this_property": ["HSE06 single point with band energies, 4 runs (10 atoms): from 14 s (16 k-points, bands at 2 k-points) to 83 s (60 k-points, bands at 16 k-points) on 16 vCPUs (Intel Xeon), summing to 3.2 min.", "HSE06+SOC single point with band energies (10 atoms, 16 k-points, bands at 2 k-points): 2.7 min on 16 vCPUs (Intel Xeon).", "Together these used 95 vCPU-minutes."]}}